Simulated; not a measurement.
{"title": "Diffusion of Be through IrSi, by Si vacancies", "series": ["Be in silicides, on a non-metal's site", "Guests in IrSi, on the Si site"], "method": "Plane-wave PAW DFT in our DFT code, in a neutral periodic cell of the ideal crystal, of fixed size, at 0 K, with no zero-point energy or spin–orbit coupling. The learned potential PET-OMat-S 1.0 proposed starting structures, and gives none of the values. r²SCAN relaxed them with quicker settings: a 2×2×2 k-mesh, a smearing of 0.2 eV, coarser grids, larger cores for a host's late metals, and plane waves that fade out around 390 eV. r²SCAN's energies are single points at those structures, on a 6×6×5 mesh (interpolated from a coarser one) with that cutoff at 570 eV and a search for lower electronic and magnetic states, and are extrapolated from a smearing of 0.1 eV to none. PBEsol, RPBE and optB86b-vdW gave single points on the coarse mesh, with spin only where r²SCAN has moments and with those structures stretched to each one's own lattice, and take r²SCAN's correction for the mesh.", "search": "The potential found 33 forms and tried 111 paths between them. r²SCAN then made 17 relaxations, screened the saddles that could matter by single points, and made 12 climbing-image elastic bands, from bent starts. No saddle's vibrations were calculated. The search allows one vacancy, within 4.9 Å of the guest, and at most one host atom on a wrong site, so it leaves out clusters of vacancies. This is diffusion through the perfect lattice, while in a real film grain boundaries are often much faster.", "definitions": "The migration barrier is the highest saddle of the lowest path found on which the guest can travel without end, over the defect's lowest form. The pair has to travel as a whole, so the vacancy must also get round the guest, or leave it and come back. A binding energy is positive where the two attract. The activation energies are the highest saddle over the lone guest on its site, with and without the cost of making the vacancy, and hold at low temperature while few guests are paired. But where a vacancy costs less than the binding energy, most guests on these sites are paired in equilibrium, so the one with equilibrium vacancies counts from the pair, and equals the migration barrier. Clusters aren't allowed for. A guest that prefers another sort of site has to pay that difference too. A removed host atom goes to a reservoir at either of two limits. Each is where the host meets that pure element (face-centred cubic Ir; diamond-cubic Si) or, if that comes first, where the other element's vacancies cost nothing. Each method has its own limits, which are named as in r²SCAN. These are outer bounds, which ignore antisites, the host's other compounds and any that the guest would form. A relaxation volume is by how much the defect would swell the crystal at a fixed shape (which the bulk modulus also assumes), and directions are on the conventional cell's three axes.", "known_errors": "Against measurements, the main method's activation energies with equilibrium vacancies, taken at a pure element's chemical potential or midway between the two and not at these records' narrower limits, were 51% off on average (2.25 eV, and at worst 101% too high, for Mo in MoSi₂) for 10 cases in TiC, ZrC, NbC, NiAl, MoSi₂, TiSi₂, CoSi₂ and TiN, and 9 were too high. That misses our mark for the values. The other functionals erred alike. The cell's size and the search's limits explain a part. The rest, which wasn't tested, is probably that real samples are off stoichiometry, and diffuse by clusters of defects or along boundaries. So diffusion in a real film may be many decades faster. The barrier wasn't checked apart from the other terms. In tests, a final mesh 1.6 times as dense moved 9 barriers by 0.01 eV on average (0.4% of their size, and 0.03 eV at most), and 21 vacancies' formation energies by 0.03 eV on average (1.4% of their size, and 0.13 eV at most). Cells of twice the size moved 14 barriers by 0.09 eV on average (3.0% of their size, and 0.39 eV at most), and 12 vacancies' formation energies by 0.07 eV on average (2.3% of their size, and 0.29 eV at most). VASP in our DFT code's place moved 7 barriers by 0.01 eV on average (0.3% of their size, and 0.02 eV at most), and 4 vacancies' formation energies by 0.01 eV on average (0.3% of their size, and 0.02 eV at most). The search can miss a lower path or form. Of 53 routes that a test searched again, twice as hard and with other potentials, 4 ended with a saddle or a resting form over 0.1 eV lower, and 2 with one that much higher, by up to 23% of the barrier. Binding energies are less sure in proportion. The denser mesh moved 7 of them by 0.03 eV on average (9% of their size, and 0.06 eV at most), and the larger cells moved 10 by 0.04 eV (10%, and 0.14 eV at most).", "host": {"name": "IrSi", "structure": "MnP type", "space_group": "Pnma (62)", "r²SCAN lattice constants, Å": [5.54, 3.259, 6.265], "r²SCAN bulk modulus, GPa": 242, "supercell": "96 sites, at least 11.61 Å from their images", "formation energy, eV per atom": {"r²SCAN": -0.73, "PBEsol": -0.73, "RPBE": -0.66, "optB86b-vdW": -0.65}, "r²SCAN mean Bader charges, e": {"Ir": -1.32, "Si": 1.32}, "r²SCAN chemical potentials, in eV from the pure elements'": {"Ir-rich": {"Ir": 0.0, "Si": -1.46}, "Si-rich": {"Ir": -1.46, "Si": 0.0}}}, "values": {"migration barrier, eV": {"r²SCAN": 0.8, "PBEsol": 0.81, "RPBE": 0.74, "optB86b-vdW": 0.81}, "vacancy's formation energy, eV": {"against pure Si": {"PBEsol": 3.62, "RPBE": 3.24, "optB86b-vdW": 3.47}, "Ir-rich": {"PBEsol": 2.17, "RPBE": 1.91, "optB86b-vdW": 2.17}, "Si-rich": {"PBEsol": 3.62, "RPBE": 3.24, "optB86b-vdW": 3.47}}, "activation energy with equilibrium vacancies, eV": {"Ir-rich": {"PBEsol": 2.95, "RPBE": 2.54, "optB86b-vdW": 2.86}, "Si-rich": {"r²SCAN": 4.24, "PBEsol": 4.41, "RPBE": 3.87, "optB86b-vdW": 4.16}}, "binding energy of the lowest pair, eV": {"r²SCAN": 0.08, "PBEsol": 0.02, "RPBE": 0.1, "optB86b-vdW": 0.11}, "activation energy at a fixed concentration of vacancies, eV": {"r²SCAN": 0.72, "PBEsol": 0.79, "RPBE": 0.63, "optB86b-vdW": 0.69}, "r²SCAN binding energy of a pair 4.87 Å apart, partly with the quicker settings, eV": 0.01, "the path's highest hop that moves the guest": {"in which": "the guest moves 2.63 Å", "its top over the lowest pair, eV": {"r²SCAN": 0.73, "PBEsol": 0.77, "RPBE": 0.71, "optB86b-vdW": 0.75}}, "directions": "That barrier is for travel along [0 1 0] or any equivalent. A vacancy that goes further than 4.9 Å from the guest wasn't tried, and might open more directions at that barrier.", "migration barrier in all three dimensions (an upper bound), eV": {"r²SCAN": 1.44, "PBEsol": 1.53, "RPBE": 1.35, "optB86b-vdW": 1.45}}, "rates": {"about": "Each is log₁₀ of a rate in s⁻¹, as ν exp(−E/kT) with that functional's energy. ν is 6.9 THz, the frequency in a sine-shaped well of the limiting hop's r²SCAN height, length and mass. That leaves out the entropy and the number of equivalent hops, which can add two or more decades, and an error of 0.1 eV is 0.75 decades at 400 °C.", "one pair's passages over the highest saddle": {"100 °C": {"r²SCAN": 2.0, "PBEsol": 1.9, "RPBE": 2.9, "optB86b-vdW": 1.9}, "400 °C": {"r²SCAN": 6.9, "PBEsol": 6.8, "RPBE": 7.3, "optB86b-vdW": 6.8}, "800 °C": {"r²SCAN": 9.1, "PBEsol": 9.0, "RPBE": 9.4, "optB86b-vdW": 9.0}}}, "the lowest form, in r²SCAN": {"form": "The guest is on a site of Si, 0.1 Å from its centre. Empty site: Si (3.7 Å from the guest).", "guest's nearest atoms' distances, Å": {"Ir": [2.38, 2.38, 2.39, 2.43, 2.48, 2.51], "Si": [2.63, 2.63]}, "guest's Bader charge, e": 1.6, "guest's Bader volume, Å³": 2.1, "guest's moment, μB": 0.0, "relaxation volume, Å³": -8.5, "atoms around the guest (x y z from it, Å)": "Ir -1.07 -1.44 1.57; Ir 1.74 -0.10 -1.63; Ir -1.05 1.55 1.49; Ir -1.01 -0.03 -2.21; Ir 1.71 -1.49 1.00; Ir 1.71 1.62 0.89; Si -2.00 1.57 -0.67; Si -2.03 -1.54 -0.67; Si -0.03 -3.10 0.11; Si -0.02 3.21 0.09; Si 0.77 1.65 -2.97"}, "the highest saddle, in r²SCAN": {"on a hop in which": "an atom of Si moves 1.56 Å", "that atom's nearest atoms' distances, Å": {"Be": [2.3], "Ir": [2.3, 2.33, 2.35, 2.42]}, "guest's nearest atoms' distances, Å": {"Si": [2.3, 2.98], "Ir": [2.33, 2.4, 2.42, 2.51, 2.54, 2.59]}, "guest's Bader charge, e": 1.58, "guest's Bader volume, Å³": 2.2, "guest's moment, μB": 0.0, "relaxation volume, Å³": -5.7, "atoms around the guest (x y z from it, Å)": "Si -2.14 0.75 -0.39; Ir 1.64 0.04 -1.66; Ir -1.20 -1.42 1.52; Ir 1.57 -1.60 0.93; Ir 1.59 1.72 0.93; Ir -1.18 1.63 1.55; Ir -1.13 0.05 -2.33; Si -0.24 -2.97 -0.07; Si -0.20 3.14 -0.06; Si 2.57 0.05 2.35"}, "path": {"about": "Energies here are r²SCAN's with the quicker settings, over form A, which is the lowest with the final ones. These hops can be repeated without end, and each round advances the guest by 1.63 Å along [0 1 0] on average.", "forms": {"A": {"energy, eV": 0.0, "form": "The guest is on a site of Si, 0.1 Å from its centre. Empty site: Si (3.7 Å from the guest)."}, "B": {"energy, eV": 0.12, "form": "The guest is on a site of Si, 0.1 Å from its centre. Empty site: Si (2.7 Å from the guest)."}, "C": {"energy, eV": 0.45, "form": "The guest is on a site of Si, 0.21 Å from its centre. Empty or shared sites: Si (2.9 Å from the guest), Si (2.9 Å from the guest). An atom of Si lies off the sites, 2.24 Å from the guest."}}, "hops": [{"from": "B", "to": "C", "in which": "an atom of Si moves 1.56 Å", "top, eV": 0.79}, {"from": "C", "to": "B", "in which": "an atom of Si moves 1.56 Å", "top, eV": 0.79}, {"from": "B", "to": "B", "in which": "the guest moves 2.63 Å", "top, eV": 0.75}]}, "run_times": ["r²SCAN relaxation of the perfect supercell, in our DFT code (96 atoms): 40 s on 16 vCPUs (AMD EPYC).", "r²SCAN single points at the full cutoff, on the fine mesh with a search for lower electronic states, and on the coarse mesh, in our DFT code, 12 runs (95 to 96 atoms): 30 to 73 s each on one H100.", "single points in PBEsol, RPBE, optB86b-vdW, in our DFT code, 4 runs (95 to 96 atoms): 10 to 51 s each on one H100.", "relaxations of a reference crystal or molecule in each functional, in our DFT code, 8 runs (1 to 8 atoms): 8 to 105 s each on 8 vCPUs (AMD EPYC).", "a search for forms and paths with the learned potential PET-OMat-S 1.0, which only proposes structures (95 atoms): 763 s on 8 vCPUs (Intel Xeon).", "a stretch of the search for the lowest path, which is many r²SCAN relaxations and elastic bands, in our DFT code (95 atoms): 181 s on one H100.", "a search for single sites' forms with the learned potential PET-OMat-S 1.0, which only proposes structures, 2 runs (95 to 96 atoms): 63 to 325 s each on 4 vCPUs (AMD EPYC).", "r²SCAN relaxations of one site, in our DFT code, 2 runs (95 to 96 atoms): 63 to 155 s each on 8 vCPUs (AMD EPYC, AMD EPYC 9755)."]}